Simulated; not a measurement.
{"formula": "Na2In3Ge", "space_group": "Cm", "property": "plasma frequency and Fermi velocity", "method": {"name": "r²SCAN", "program": "The DFT code and BoltzTraP2 26.3.1", "known_error": "In our tests on 28 metals, its plasma frequencies missed the measured ones by 13% in the median and were mostly too high, most of all in the magnets Fe and FeSn, at 1.7 and 2.6 times the measured."}, "notes": ["BoltzTraP2 interpolated the bands from 368 irreducible k-points. The sums over the Fermi surface are at 300 K, without spin–orbit coupling. The plasma frequency is Drude's, unscreened. All electrons are taken to have one mean free path λ, which isn't calculated. Correlations that make electrons heavier are left out."], "values": {"plasma_frequency_eV": 3.72, "rms_fermi_velocity_1e5_m_per_s": 7.51, "resistivity_times_mean_free_path_1e-16_ohm_m2": 27.5, "lowest_plasma_frequency_eV": 3.16, "highest_plasma_frequency_eV": 4.32, "resistivity_times_mean_free_path_along_best_axis_1e-16_ohm_m2": 20.6, "resistivity_times_mean_free_path_along_worst_axis_1e-16_ohm_m2": 36.3}, "structure": {"cell": {"a": 11.125, "b": 4.601, "c": 7.944, "beta": 130.24}, "sites": [["Na", "2a", 0, 0, 0], ["Na", "2a", 0.1516, 0, 0.6637], ["In", "2a", 0.4074, 0, 0.2414], ["In", "2a", 0.4328, 0, 0.6351], ["In", "2a", 0.7318, 0, 0.3967], ["Ge", "2a", 0.7244, 0, 0.0327]], "relaxed_in": "r²SCAN", "starting_structure": "a calculated one from the Alexandria database"}, "ground_state": {"method": "r²SCAN", "program": "dft", "energy_above_hull_meV_per_atom": 25, "magnetic_order": "none"}, "notes_on_the_results": {"notes": ["The plasma frequency is 4.32 eV along b, 3.60 at 19° from the normal to the ab plane and 3.16 at 19° from a, with a root mean square of 3.72. On their own k-mesh, these sums have 0.24 states per eV and atom at the Fermi level.", "The resistivity times λ is 20.6 × 10⁻¹⁶ Ω m² along b, 30.3 at 15° from the normal to the ab plane and 36.3 at 15° from a, with a harmonic mean of 27.5."]}, "run_times": {"this_property": ["r²SCAN single point with band energies, 3 runs (6 atoms, 300 k-points): from 26 s (bands at 368 k-points) to 47 s (bands at 320 k-points) on 4 vCPUs, summing to 1.8 min.", "BoltzTraP2, band interpolation and Boltzmann transport, 2 runs (6 atoms, 4 bands): 5 s (368 irreducible k-points) and 6 s (143 irreducible k-points) on 4 vCPUs.", "Together these used 7.8 vCPU-minutes."]}}